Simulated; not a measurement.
{"formula": "Ag2Nb4O11", "space_group": "Cc", "property": "band gap under pressure", "method": {"name": "r²SCAN, from cells of slightly less and more volume with the shape and atoms relaxed, at 0 K", "program": "dft", "known_error": "In our tests of r²SCAN on nine mostly stiff crystals without moments, the gap's dE/d ln V was on average 1.0 eV from the measured one and its dE/dP 7 meV per GPa, though a soft crystal's error per GPa can be many times that."}, "notes": ["The remaining notes are on the crystal's structure and ground state.", "r²SCAN puts Cu's and Ag's filled d levels too high, so such a compound's gap is typically 0.8 to 1.5 eV too narrow, and can close."], "caution": "Some of these results are doubtful; see the notes after them.", "structure": {"cell": {"a": 11.048, "b": 6.106, "c": 12.822, "beta": 105.65}, "sites": [["Ag", "4a", 0, 0.2367, 0], ["Ag", "4a", 0.1588, 0.261, 0.4807], ["Nb", "4a", 0.0746, 0.3765, 0.7466], ["Nb", "4a", 0.2464, 0.0732, 0.2343], ["Nb", "4a", 0.3349, 0.2384, 0.9938], ["Nb", "4a", 0.3915, 0.4244, 0.7357], ["O", "4a", -0.0094, 0.3656, 0.5728], ["O", "4a", 0.0692, 0.019, 0.7362], ["O", "4a", 0.1474, 0.3645, 0.8943], ["O", "4a", 0.1831, 0.3617, 0.231], ["O", "4a", 0.2315, 0.087, 0.0744], ["O", "4a", 0.2259, 0.2558, 0.7044], ["O", "4a", 0.3022, 0.0071, 0.3871], ["O", "4a", 0.3385, 0.4896, 0.5774], ["O", "4a", 0.4087, 0.2452, 0.2587], ["O", "4a", 0.3999, 0.4142, 0.8885], ["O", "4a", 0.4534, 0.1353, 0.7358]], "relaxed_in": "r²SCAN", "starting_structure": "a measured one from the Crystallography Open Database"}, "values": {"gap_slope_with_pressure_meV_per_GPa": -3.5, "gap_slope_with_log_volume_eV": 0.49, "least_direct_gap_slope_with_log_volume_eV": 0.18, "hydrostatic_bulk_modulus_GPa": 139}, "ground_state": {"method": "r²SCAN", "program": "dft", "energy_above_hull_meV_per_atom": 4, "band_gap_eV": 2.53, "magnetic_order": "none"}, "notes_on_the_results": {"notes": ["With 2% less and more volume (steps of 0.02 in ln V), and the shape and atoms relaxed, the pressure changes by +2.91 and −2.66 GPa, which is a bulk modulus of 139 GPa. Each 1% of volume changes a by 0.54%, b by 0.11% and c by 0.28%, and the angles too.", "The r²SCAN gap changes by −10 meV when squeezed and by +10 meV when stretched, so dE/d ln V is 0.49 eV and dE/dP is −3.5 meV per GPa.", "The least direct gap changes by −6 meV when squeezed and by +1 meV when stretched, so its dE/d ln V is 0.18 eV and its dE/dP is −1.3 meV per GPa. The two sides differ, so that slope is rough.", "A slope of under 1 eV in the volume is within the method's error, so even its sign is unsure."]}, "run_times": {"this_property": ["r²SCAN relaxation in a fixed cell, 9 runs (34 atoms, 96 k-points): from 58 s (4 steps) to 3.1 min (9 steps) on 16 vCPUs (AMD EPYC), summing to 15 min.", "r²SCAN single point with band energies, 3 runs (34 atoms, 24 k-points, bands at 35 k-points): 19 to 22 s each on 16 vCPUs (AMD EPYC), summing to 60 s.", "Together these used 4.2 vCPU-hours."]}}